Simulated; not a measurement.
{"formula": "Cu2ZnSnSe3S", "space_group": "Cm", "property": "Bader charges", "method": {"name": "r²SCAN, with Bader's analysis of the density", "program": "our DFT code", "known_error": "In our tests on over 100 crystals, our DFT code's and VASP's mean charges of an element differed by 0.01 e in the median, and by about 0.3 e at most, in perchlorates, where our DFT code's match a calculation with all the electrons."}, "notes": ["A Bader charge is not an oxidation state: in a salt it's usually smaller, and in an alloy it also counts how the atoms share the space.", "Our own script averages the atoms' charges, and gives any maximum of the density on a bond between two like atoms of a non-metal or metalloid to those atoms.", "Electrons between the atoms, as in an electride, count as an atom's unless the density has a maximum there.", "The values leave out spin–orbit coupling.", "The remaining notes are on the crystal's structure and ground state.", "r²SCAN puts Cu's and Ag's filled d levels too high, so such a compound's gap is typically 0.6 to 1.1 eV too narrow, and can close."], "values": {"mean_charges_e": {"Cu": 0.45, "Zn": 0.84, "Sn": 1.29, "Se": -0.72, "S": -0.88}, "mean_basin_volumes_Å3": {"Cu": 14.9, "Zn": 14.5, "Sn": 21.0, "Se": 29.0, "S": 25.3}}, "structure": {"cell": {"a": 7.919, "b": 7.966, "c": 6.894, "beta": 125.12}, "sites": [["Cu", "4b", 0, 0.2357, 0], ["Zn", "2a", -0.0032, 0, 0.4789], ["Sn", "2a", 0.4885, 0, 0.4852], ["Se", "2a", 0.615, 0, 0.2141], ["Se", "4b", 0.1282, 0.24, 0.7553], ["S", "2a", 0.1062, 0, 0.2249]], "relaxed_in": "r²SCAN", "starting_structure": "a calculated one from the Materials Project"}, "ground_state": {"method": "r²SCAN", "program": "our DFT code", "energy_above_hull_meV_per_atom": 20, "magnetic_order": "none"}, "run_times": {"this_property": ["Our DFT code, r²SCAN single point with Bader charges (8 atoms, 567 k-points): 23 s on 16 vCPUs (AMD EPYC)."]}}